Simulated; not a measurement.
{"formula": "Ba6AsP2S", "space_group": "P2_1/c", "property": "electric field gradients and quadrupole couplings", "method": {"name": "r²SCAN+rVV10", "program": "dft", "known_error": "In our tests on 74 crystals, none a known magnet or with a U, 83 quadrupole couplings lay typically 10% from the measured ones, but small ones can be far off, and in four salts with nearly degenerate d orbitals Fe's Mössbauer splittings were mostly 1.6 to 3 times too large."}, "notes": ["The gradients are for atoms at rest. Vzz is the tensor's principal value of largest size. A coupling is the size of eQVzz/h, for the isotope's tabulated quadrupole moment Q (Stone, IAEA, INDC(NDS)-0833, 2021). A site's number counts its element's sites in the structure's order.", "At Ba1, Ba2, Ba3, P and S, a coarser mesh of k-points may change the gradient by up to a quarter, or by 0.04 × 10²¹ V/m² where it is small.", "The gradients are those of the magnetic state, whose order, uneven filling of the orbitals or slight distortion can give a site a gradient or an asymmetry that the structure's symmetry forbids. Where it makes a site's atoms differ, the largest is given. An NQR line leaves out the hyperfine field of that order, which would split it.", "The remaining notes are on the crystal's structure and ground state.", "r²SCAN+rVV10 can give a metal moments that are too large, or that the real one lacks, and can choose the wrong order."], "caution": "Some of these results are doubtful; see the notes after them.", "values": {"sites": {"Ba1": {"Vzz_1e21_V_per_m2": 14.9, "asymmetry": 0.57, "isotope": "137Ba", "quadrupole_coupling_size_MHz": 84.9, "highest_NQR_line_MHz": 44.6}, "Ba2": {"Vzz_1e21_V_per_m2": -15.9, "asymmetry": 0.43, "isotope": "137Ba", "quadrupole_coupling_size_MHz": 90.6, "highest_NQR_line_MHz": 46.7}, "Ba3": {"Vzz_1e21_V_per_m2": -13.0, "asymmetry": 0.39, "isotope": "137Ba", "quadrupole_coupling_size_MHz": 74.3, "highest_NQR_line_MHz": 38.1}, "As": {"Vzz_1e21_V_per_m2": 5.52, "asymmetry": 0.62, "Vzz_axis": "at 61° to its shortest bond (to Ba)", "isotope": "75As", "quadrupole_coupling_size_MHz": 41.5, "highest_NQR_line_MHz": 22.0}, "P": {"Vzz_1e21_V_per_m2": 1.93, "asymmetry": 0.88}, "S": {"Vzz_1e21_V_per_m2": 2.1, "asymmetry": 0.57, "isotope": "33S", "quadrupole_coupling_size_MHz": 3.52, "highest_NQR_line_MHz": 1.85}}}, "structure": {"cell": {"a": 7.701, "b": 8.527, "c": 13.751, "beta": 122.01}, "sites": [["Ba", "4e", 0.0894, 0.0644, 0.2526], ["Ba", "4e", 0.2734, 0.6875, 0.0884], ["Ba", "4e", 0.4058, 0.1862, 0.0815], ["As", "2a", 0, 0, 0], ["P", "4e", 0.3067, 0.1002, 0.7549], ["S", "2d", 0.5, 0, 0.5]], "relaxed_in": "r²SCAN+rVV10", "starting_structure": "a calculated one from the Alexandria database"}, "ground_state": {"method": "r²SCAN+rVV10", "program": "dft", "energy_above_hull_meV_per_atom": 126, "magnetic_order": "ferromagnetic", "kind_of_order_is_decided_in_this_method": false}, "notes_on_the_results": {"notes": ["By Löwdin's projections, As's p orbital along the axis of Vzz holds 1.31 electrons, and the two across it 1.35 each on average. These counts move charge from anions to cations, so they compare only between sites with like neighbours, and to about 0.03 electron. In our tests an imbalance of under 0.2 electron followed the gradient poorly.", "Where the asymmetry is near 1, Vzz's sign and axis say little.", "The remaining notes are on the crystal's structure and ground state.", "The magnetic order is undecided, since a rougher run with opposed spins, which are slight within the atomic spheres, ended near or below parallel spins and wasn't followed up."]}, "run_times": {"this_property": ["r²SCAN+rVV10 single point with electric field gradients, 2 runs (20 atoms, spin-polarised): 2.5 min (120 k-points) and 5.3 min (240 k-points) on 16 vCPUs (Intel Xeon).", "r²SCAN+rVV10 single point (20 atoms, 120 k-points, spin-polarised): 2.4 min on 16 vCPUs (Intel Xeon).", "Together these used 2.7 vCPU-hours."]}}